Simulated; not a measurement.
{"title": "B₂H₆(g) → BH₃* + BH₃*, at whichever two nearby dimer atoms give the lowest path (bare Si and bare Si) on Si(001)-2×1", "sort": "dissociative adsorption", "process": "epitaxy on Si from the vapour, or its doping, pretreatment or contamination", "equation": "B₂H₆(g) → BH₃* + BH₃*", "surface": "Si(001)-2×1: rows of dimers, eight to a cell. It is clean. The site is whichever two nearby dimer atoms give the lowest path (Si and Si), which are bare. In the equation, * marks a group on the surface.", "molecules": ["diborane"], "series": [{"series": "dissociative adsorption, as the reaction changes (crystal: Si; face: (001)-2×1; cover of the other sites: none; at whichever two nearby dimer atoms give the lowest path (bare Si and bare Si))", "what_changes": "the reaction", "here": "B₂H₆(g) → BH₃* + BH₃*"}, {"series": "dissociative adsorption, as the crystal changes (reaction: B₂H₆(g) → BH₃* + BH₃*; face: (001)-2×1; cover of the other sites: none; site: whichever two nearby dimer atoms give the lowest path)", "what_changes": "the crystal", "here": "Si, at whichever two nearby dimer atoms give the lowest path (bare Si and bare Si)"}], "method": {"slab": "The slab has 7 atomic layers, and was built at the bulk's r²SCAN+rVV10 lattice constants. Its lowest two layers are held, as is the underside's ending of H. The top's reconstruction and cover were chosen, and weren't tested against others. For this record DFT relaxed all but the 64 held atoms of the slab's 144 (Si₁₁₂H₃₂), in a periodic cell of 15.37 by 15.37 Å at 90° (2.36 nm²) that is 25 Å high.", "dft": "Plane-wave PAW DFT in our DFT code, with a cutoff of 510 eV (around which the plane waves fade out), the single k-point (0.25, 0.25), Gaussian smearing of 0.02 eV and a dipole correction. Each gas is one molecule in a box, at the same cutoff. Structures were converged on r²SCAN+rVV10's own forces, to 0.03 eV/Å unless a doubt says otherwise, by our optimiser, in which a learned potential only chooses the next point. Each energy is then a single point with a search for lower electronic states, magnetic ones included. The values in HSE06-D3(BJ), rev-vdW-DF2 and RPBE are such single points on r²SCAN+rVV10's structures, and not those methods' own minima or saddles. RPBE has no dispersion term, so can put a state that dispersion binds, as it does a large adsorbed molecule, far too high.", "search": "Paths were searched with the potential PET-MAD (PET-MAD-S 1.6, learned from r²SCAN without spin), with D3(BJ) added. From 10 choices of reacting atoms it relaxed 112 poses with the bonds half made, tried to climb from 19 of them to saddles, and drove the bonds from 10 other starts, and found 7 paths, repeats included. The choices were of these sorts: the two halves go to the two atoms of one dimer; the two halves go to neighbouring atoms of two dimers in one row; the two halves go to facing atoms of two dimer rows; the two halves go to opposite ends of two neighbouring dimers. 5 of the lowest paths were then tried in DFT. The record gives one that runs downhill from the gas if there is one, and otherwise the lowest, preferring those without side reactions. Each saddle has a negative curvature in DFT, and was followed down on both sides. A lower path, or another reaction altogether, may exist. Any barrier between the gas and the path's start wasn't searched for in DFT.", "zero_point_terms": "They are harmonic, from the vibrations of 16 atoms at and around the reacting bonds, with all the others held. Each is for r²SCAN+rVV10's own states, and needn't suit a method whose value is between others.", "warnings": "The optimiser's points go through the program's interface for dynamics, which can warn of a trajectory's energy whenever the search jumps to an unrelated structure. A real change of electronic state at a given structure shows against its single point, and is then listed as a doubt."}, "known_errors": ["This sort of step missed our check against measurements. Against 3 measured activation energies of hydrides' and HCl's sticking on Si(001) and Ge(001), with zero-point terms added and the lowest of our mechanisms for each, r²SCAN+rVV10 was off by 0.33 eV on average (98% of their mean size), and too low in each. On the same structures the error was 0.26 eV (77%) in HSE06-D3(BJ), 0.21 eV (62%) in rev-vdW-DF2, 0.19 eV (57%) in RPBE. An apparent activation energy of sticking is only a rough measure of the saddle's energy from the gas.", "In 94 random steps of this kind, a second search with two to four times the tries found a path more than 0.1 eV lower, or one with no barrier, in 6, where barriers averaged 1.0 eV. Six slower ones hadn't ended, and neither search can find a mechanism that wasn't among its routes.", "On our structures, mostly of non-metals, VASP's single points repeated 133 of r²SCAN+rVV10's barriers to 0.008 eV on average (1% of their mean size), and 159 reaction energies to 0.012 eV (1%). A finer k-mesh moved such values by under 0.01 eV on average (under 1%), and by 0.17 eV at most.", "Energies are electronic ones, extrapolated to no smearing, with no zero-point, thermal or entropy terms and no spin–orbit coupling. They hold for this slab and coverage, and the slab's size wasn't varied for this case."], "reacting_bonds": {"site_and_mechanism": "the two halves go to opposite ends of two neighbouring dimers", "bonds_to_form": ["B145–Si15", "B146–Si12"], "bonds_to_break": ["B145–B146", "B145–H147", "B146–H148"]}, "outcome": "Two saddles were found on the path.", "values": [{"quantity": "barrier", "definition": "The energy of saddle 2 less that of intermediate 2. It's the path's largest rise from a minimum to a later saddle.", "eV": {"r²SCAN+rVV10": 0.8, "HSE06-D3(BJ)": 0.82, "rev-vdW-DF2": 0.76, "RPBE": 0.76}, "agreement": "The slab's 3 methods with dispersion span 0.06 eV, or 7% of r²SCAN+rVV10's value.", "zero_point_term_to_add_eV": {"r²SCAN+rVV10": -0.1}}, {"quantity": "saddle's energy from the gas", "definition": "The energy of saddle 2 less that of the reactants apart. It's negative where the saddle lies below the gas's level.", "eV": {"r²SCAN+rVV10": -0.32, "HSE06-D3(BJ)": -0.31, "rev-vdW-DF2": -0.26, "RPBE": 0.32}, "agreement": "The slab's 3 methods with dispersion agree on the sign, and span 0.06 eV, or 19% of r²SCAN+rVV10's value. RPBE, without dispersion, has the opposite sign to r²SCAN+rVV10.", "zero_point_term_to_add_eV": {"r²SCAN+rVV10": -0.12}}, {"quantity": "reverse barrier", "definition": "The energy of saddle 2 less that of the path's end. It's the largest such rise on the way back from the path's end.", "eV": {"r²SCAN+rVV10": 1.05, "HSE06-D3(BJ)": 1.0, "rev-vdW-DF2": 0.94, "RPBE": 1.03}, "agreement": "The slab's 3 methods with dispersion span 0.11 eV, or 10% of r²SCAN+rVV10's value.", "zero_point_term_to_add_eV": {"r²SCAN+rVV10": -0.01}}, {"quantity": "adsorption energy", "definition": "The energy of the path's start less that of the reactants apart. It's negative where the gas binds, before it reacts. Only places near the reacting sites were searched.", "eV": {"r²SCAN+rVV10": -0.41, "HSE06-D3(BJ)": -0.48, "rev-vdW-DF2": -0.38, "RPBE": 0.14}, "agreement": "The slab's 3 methods with dispersion agree on the sign, and span 0.10 eV, or 24% of r²SCAN+rVV10's value. RPBE, without dispersion, has the opposite sign to r²SCAN+rVV10.", "zero_point_term_to_add_eV": {"r²SCAN+rVV10": 0.02}}, {"quantity": "reaction energy", "definition": "The energy of the path's end less that of the reactants apart. It's negative where the step releases energy. The product is the minimum in which this path ends, and may not be the lowest.", "eV": {"r²SCAN+rVV10": -1.37, "HSE06-D3(BJ)": -1.31, "rev-vdW-DF2": -1.2, "RPBE": -0.72}, "agreement": "The slab's 3 methods with dispersion agree on the sign, and span 0.17 eV, or 12% of r²SCAN+rVV10's value. RPBE, without dispersion, has the same sign as r²SCAN+rVV10.", "zero_point_term_to_add_eV": {"r²SCAN+rVV10": -0.11}}], "rate_constants": {"about": "log₁₀ of rates in s⁻¹ over one saddle at one site, by harmonic transition-state theory. Each takes its method's energies, and r²SCAN+rVV10's quantum vibrations of the atoms that the zero-point terms cover, with those under 50 cm⁻¹ raised to that. The spread is that of the methods with dispersion. It isn't the whole error, since tunnelling, other paths, anharmonic motion and the other atoms' entropy are left out. None is given where a barrier is too low for the theory, or from a molecule that the method binds by under 3kT. They haven't been checked against measurements, and aren't rates of growth or etching.", "tables": [{"of": "From the gas over saddle 2. It's for a free site and an ideal gas at 1 Torr, and holds while adsorbed molecules mostly desorb again. None is given where they would mostly fill the site.", "rates": [{"celsius": 400, "log10_per_second": {"r²SCAN+rVV10": 4.7, "HSE06-D3(BJ)": 4.6, "rev-vdW-DF2": 4.2, "RPBE": 0.0}, "spread_in_decades": 0.5}, {"celsius": 600, "log10_per_second": {"r²SCAN+rVV10": 4.2, "HSE06-D3(BJ)": 4.1, "rev-vdW-DF2": 3.8, "RPBE": 0.5}, "spread_in_decades": 0.4}, {"celsius": 800, "log10_per_second": {"r²SCAN+rVV10": 3.9, "HSE06-D3(BJ)": 3.8, "rev-vdW-DF2": 3.6, "RPBE": 0.9}, "spread_in_decades": 0.3}, {"celsius": 1000, "log10_per_second": {"r²SCAN+rVV10": 3.7, "HSE06-D3(BJ)": 3.7, "rev-vdW-DF2": 3.5, "RPBE": 1.2}, "spread_in_decades": 0.2}]}, {"of": "From intermediate 2 over saddle 2.", "rates": [{"celsius": 400, "log10_per_second": {"r²SCAN+rVV10": 7.7, "HSE06-D3(BJ)": 7.6, "rev-vdW-DF2": 8.1, "RPBE": 8.1}, "spread_in_decades": 0.5}, {"celsius": 600, "log10_per_second": {"r²SCAN+rVV10": 9.0, "HSE06-D3(BJ)": 8.9, "rev-vdW-DF2": 9.3, "RPBE": 9.3}, "spread_in_decades": 0.4}, {"celsius": 800, "log10_per_second": {"r²SCAN+rVV10": 9.9, "HSE06-D3(BJ)": 9.8, "rev-vdW-DF2": 10.1, "RPBE": 10.1}, "spread_in_decades": 0.3}, {"celsius": 1000, "log10_per_second": {"r²SCAN+rVV10": 10.4, "HSE06-D3(BJ)": 10.3, "rev-vdW-DF2": 10.6, "RPBE": 10.6}, "spread_in_decades": 0.3}]}, {"of": "Backwards from the path's end over saddle 2.", "rates": [{"celsius": 400, "log10_per_second": {"r²SCAN+rVV10": 4.3, "HSE06-D3(BJ)": 4.6, "rev-vdW-DF2": 5.1, "RPBE": 4.4}, "spread_in_decades": 0.8}, {"celsius": 600, "log10_per_second": {"r²SCAN+rVV10": 6.0, "HSE06-D3(BJ)": 6.3, "rev-vdW-DF2": 6.7, "RPBE": 6.1}, "spread_in_decades": 0.7}, {"celsius": 800, "log10_per_second": {"r²SCAN+rVV10": 7.2, "HSE06-D3(BJ)": 7.4, "rev-vdW-DF2": 7.7, "RPBE": 7.2}, "spread_in_decades": 0.5}, {"celsius": 1000, "log10_per_second": {"r²SCAN+rVV10": 7.9, "HSE06-D3(BJ)": 8.1, "rev-vdW-DF2": 8.4, "RPBE": 8.0}, "spread_in_decades": 0.5}]}]}, "notes": ["Where two minima follow each other on the path, the saddle between them wasn't located. They can differ in conformation or in bonding.", "A separate search over sites and conformers found no product of this equation alone that lies more than 0.05 eV below this path's.", "HSE06-D3(BJ)'s values are less sure, since the program warned of the surface before the step, the path's start, saddle 1, intermediate 2, saddle 2 and the path's end (dispersion reference change)."], "states": {"about": "All of these are r²SCAN+rVV10's, unless a key names another method. An atom's number is its place in the cell, and a bonded neighbour is any atom within about 1.3 times the sum of the covalent radii, which at a saddle can be a mere contact. Energies count from the surface before the step, with any arriving gas far away. An imaginary wavenumber is from DFT's curvature along a direction that the optimiser's model gave, so its size is a lower limit. Stiff vibrations are the harmonic ones above 1300 cm⁻¹, of the atoms around the reacting bonds alone. Bader's charges are left out where their basins were doubtful, and on a slab with covalent bonds between like atoms, where their signs can mislead. Löwdin's are on another scale, and are too positive by the electrons that their orbitals miss, as their mean shows. A slab's gap and edges are those of the whole thin slab at its k-points, surface states and underside included, so they aren't the material's own. Those points omit Γ, so they can overstate even the slab's gap, and serve only to compare states. Where a molecule has no bound empty level, its LUMO is a state of its box. The dipole is the whole cell's, and is positive where its positive end is on top.", "in_order": [{"state": "the surface before the step", "is": "a minimum", "bonded_neighbours_Å": {"Si12": "Si24 2.33, Si28 2.33, Si11 2.34", "Si15": "Si27 2.33, Si31 2.33, Si16 2.34"}, "loewdin_charges_e": {"Si12": 0.24, "Si15": 0.24, "mean of all atoms": 0.04}, "gap_eV": {"r²SCAN+rVV10": 0.58, "HSE06-D3(BJ)": 0.96}, "band_edges_from_the_vacuum_eV": {"r²SCAN+rVV10": {"highest_filled": -5.34, "lowest_empty": -4.76}, "HSE06-D3(BJ)": {"highest_filled": -5.51, "lowest_empty": -4.55}}, "dipole_e_Å": -0.33}, {"state": "the arriving gas", "is": "a molecule of B₂H₆", "lengths_Å": {"B145–B146": 1.75, "B145–H147": 1.31, "B146–H148": 1.31}, "stiff_vibrations_per_cm": [1711, 1884, 2027, 2189, 2600, 2614, 2691, 2706], "bonded_neighbours_Å": {"B145": "H149 1.19, H150 1.19, H148 1.31, H147 1.31, B146 1.75", "B146": "H152 1.19, H151 1.19, H147 1.31, H148 1.31, B145 1.75", "H147": "B146 1.31, B145 1.31", "H148": "B145 1.31, B146 1.31"}, "loewdin_charges_e": {"B145": -0.15, "B146": -0.15, "H147": 0.21, "H148": 0.21, "mean of all atoms": 0.05}, "homo_lumo_gap_eV": {"r²SCAN+rVV10": 6.54, "HSE06-D3(BJ)": 7.48}}, {"state": "the path's start", "is": "a minimum", "energy_eV": -0.41, "lengths_Å": {"B145–Si15": 3.46, "B146–Si12": 3.7, "B145–B146": 1.74, "B145–H147": 1.35, "B146–H148": 1.3}, "stiff_vibrations_per_cm": [1612, 1769, 2056, 2158, 2230, 2620, 2700, 2722], "bonded_neighbours_Å": {"Si12": "Si28 2.39, Si24 2.39, Si11 2.40", "Si15": "Si16 2.34, Si31 2.38, Si27 2.38", "B145": "H150 1.19, H149 1.19, H148 1.34, H147 1.35, B146 1.74", "B146": "H152 1.18, H151 1.24, H147 1.29, H148 1.30, B145 1.74", "H147": "B146 1.29, B145 1.35", "H148": "B146 1.30, B145 1.34"}, "loewdin_charges_e": {"Si12": -0.16, "Si15": -0.16, "B145": -0.14, "B146": -0.13, "H147": 0.23, "H148": 0.21, "mean of all atoms": 0.04}, "gap_eV": {"r²SCAN+rVV10": 0.68, "HSE06-D3(BJ)": 1.05}, "dipole_e_Å": -0.05, "other_bonds_since_the_reactants": "Si11–H151 formed"}, {"state": "saddle 1", "is": "a saddle", "energy_eV": -0.37, "lengths_Å": {"B145–Si15": 2.81, "B146–Si12": 3.6, "B145–B146": 1.79, "B145–H147": 1.48, "B146–H148": 1.3}, "angles_deg": {"B146–B145–Si15": 108, "H147–B145–Si15": 149, "B145–B146–Si12": 122, "H148–B146–Si12": 75}, "imaginary_wavenumber_per_cm": 126, "stiff_vibrations_per_cm": [1312, 1664, 2043, 2118, 2301, 2612, 2694, 2726], "bonded_neighbours_Å": {"Si12": "Si28 2.39, Si24 2.39, Si11 2.42", "Si15": "Si16 2.36, Si27 2.38, Si31 2.38", "B145": "H150 1.18, H149 1.19, H148 1.34, H147 1.48, B146 1.79", "B146": "H152 1.18, H147 1.25, H151 1.26, H148 1.30, B145 1.79", "H147": "B146 1.25, B145 1.48", "H148": "B146 1.30, B145 1.34"}, "loewdin_charges_e": {"Si12": -0.15, "Si15": -0.09, "B145": -0.18, "B146": -0.22, "H147": 0.22, "H148": 0.19, "mean of all atoms": 0.04}, "gap_eV": {"r²SCAN+rVV10": 0.67, "HSE06-D3(BJ)": 1.04}, "dipole_e_Å": -0.14, "other_bonds_since_the_reactants": "Si11–H151 formed"}, {"state": "intermediate 1", "is": "a minimum", "energy_eV": -1.09, "lengths_Å": {"B145–Si15": 2.04, "B146–Si12": 3.73, "B145–B146": 2.26, "B145–H147": 2.59, "B146–H148": 1.3}, "other_bonds_since_the_reactants": "Si11–H151 formed"}, {"state": "intermediate 2", "is": "a minimum", "energy_eV": -1.12, "lengths_Å": {"B145–Si15": 2.03, "B146–Si12": 3.63, "B145–B146": 2.15, "B145–H147": 2.9, "B146–H148": 1.29}, "stiff_vibrations_per_cm": [1353, 1684, 1748, 2070, 2495, 2582, 2609, 2675], "bonded_neighbours_Å": {"Si12": "Si24 2.38, Si28 2.38, Si11 2.42", "Si15": "B145 2.03, Si27 2.36, Si31 2.36, Si16 2.39", "B145": "H150 1.19, H149 1.21, H148 1.34, Si15 2.03, B146 2.15", "B146": "H152 1.19, H147 1.19, H148 1.29, H151 1.36, B145 2.15", "H147": "B146 1.19", "H148": "B146 1.29, B145 1.34"}, "loewdin_charges_e": {"Si12": -0.12, "Si15": 0.22, "B145": -0.43, "B146": -0.22, "H147": 0.1, "H148": 0.16, "mean of all atoms": 0.04}, "gap_eV": {"r²SCAN+rVV10": 0.62, "HSE06-D3(BJ)": 0.97}, "dipole_e_Å": -0.43, "other_bonds_since_the_reactants": "Si11–H151 formed"}, {"state": "saddle 2", "is": "a saddle", "energy_eV": -0.32, "lengths_Å": {"B145–Si15": 2.03, "B146–Si12": 2.54, "B145–B146": 2.91, "B145–H147": 3.53, "B146–H148": 1.76}, "angles_deg": {"B146–B145–Si15": 85, "H147–B145–Si15": 103, "B145–B146–Si12": 137, "H148–B146–Si12": 150}, "imaginary_wavenumber_per_cm": 481, "stiff_vibrations_per_cm": [1495, 1805, 1950, 2461, 2547, 2565, 2718], "bonded_neighbours_Å": {"Si12": "Si11 2.37, Si28 2.37, Si24 2.38, B146 2.54", "Si15": "B145 2.03, Si27 2.37, Si31 2.37, Si16 2.40", "B145": "H150 1.20, H149 1.21, H148 1.27, Si15 2.03", "B146": "H147 1.19, H152 1.19, H151 1.31, Si11 2.35, Si12 2.54", "H147": "B146 1.19", "H148": "B145 1.27"}, "loewdin_charges_e": {"Si12": -0.01, "Si15": 0.25, "B145": -0.54, "B146": -0.23, "H147": 0.11, "H148": 0.05, "mean of all atoms": 0.04}, "gap_eV": {"r²SCAN+rVV10": 0.67, "HSE06-D3(BJ)": 1.04}, "dipole_e_Å": -0.57, "other_bonds_since_the_reactants": "Si11–B146 and Si11–H151 formed"}, {"state": "the path's end", "is": "a minimum", "energy_eV": -1.37, "lengths_Å": {"B145–Si15": 2.01, "B146–Si12": 2.03, "B145–B146": 4.62, "B145–H147": 5.55, "B146–H148": 3.76}, "stiff_vibrations_per_cm": [1320, 1716, 2374, 2465, 2523, 2533, 2635], "bonded_neighbours_Å": {"Si12": "B146 2.03, Si28 2.34, Si24 2.34, Si11 2.37", "Si15": "B145 2.01, Si31 2.37, Si27 2.37, Si16 2.39", "B145": "H148 1.21, H150 1.21, H149 1.22, Si15 2.01", "B146": "H152 1.20, H147 1.20, H151 1.42, Si12 2.03, Si11 2.28", "H147": "B146 1.20", "H148": "B145 1.21"}, "loewdin_charges_e": {"Si12": 0.17, "Si15": 0.29, "B145": -0.63, "B146": -0.47, "H147": 0.09, "H148": 0.05, "mean of all atoms": 0.04}, "gap_eV": {"r²SCAN+rVV10": 0.66, "HSE06-D3(BJ)": 1.04}, "dipole_e_Å": -0.79, "other_bonds_since_the_reactants": "Si11–B146 and Si11–H151 formed"}]}, "structures": {"about": "Positions in Å of the reacting groups and the atoms that hold them, with the vacuum along +z. The slab is periodic in its plane, so two bonded atoms may be printed a cell apart. The minima and saddles are r²SCAN+rVV10's.", "the path's start": "Si11 8.60 7.69 14.68; Si12 10.91 7.69 15.31; Si15 8.34 11.53 15.22; Si16 10.57 11.52 14.52; Si24 11.42 5.89 13.81; Si27 7.80 9.71 13.78; Si28 11.42 9.48 13.81; Si31 7.79 13.35 13.80; B145 6.73 9.41 17.43; B146 7.81 8.05 17.30; H147 6.62 8.11 17.81; H148 7.99 9.30 17.02; H149 5.98 9.59 16.53; H150 6.73 10.06 18.42; H151 7.67 7.37 16.27; H152 8.61 7.68 18.09", "saddle 1": "Si11 8.57 7.71 14.74; Si12 10.92 7.69 15.32; Si15 8.33 11.50 15.18; Si16 10.59 11.51 14.52; Si24 11.42 5.90 13.81; Si27 7.81 9.69 13.73; Si28 11.43 9.47 13.80; Si31 7.77 13.36 13.81; B145 7.07 9.91 17.14; B146 7.92 8.34 17.21; H147 6.81 8.58 17.72; H148 8.28 9.50 16.74; H149 6.20 9.97 16.33; H150 7.17 10.62 18.09; H151 7.65 7.53 16.28; H152 8.76 8.00 17.97", "saddle 2": "Si11 8.58 7.75 14.71; Si12 10.90 7.67 15.18; Si15 8.28 11.47 15.15; Si16 10.61 11.51 14.57; Si24 11.43 5.82 13.79; Si27 7.80 9.69 13.67; Si28 11.45 9.50 13.78; Si31 7.75 13.36 13.81; B145 7.61 11.06 17.02; B146 9.19 8.63 16.80; H147 9.33 8.09 17.85; H148 8.00 9.86 17.20; H149 6.40 11.07 16.95; H150 8.13 11.76 17.85; H151 8.11 8.14 16.26; H152 9.82 9.54 16.36", "the path's end": "Si11 8.46 7.69 14.75; Si12 10.81 7.69 14.99; Si15 8.27 11.55 15.21; Si16 10.58 11.57 14.59; Si24 11.42 5.79 13.76; Si27 7.78 9.72 13.79; Si28 11.44 9.59 13.77; Si31 7.77 13.37 13.77; B145 7.44 11.73 17.04; B146 9.68 7.71 16.68; H147 9.69 6.67 17.27; H148 7.71 10.75 17.67; H149 6.28 11.79 16.66; H150 7.86 12.78 17.47; H151 8.30 7.71 16.35; H152 9.69 8.76 17.25"}, "notes_on_the_results": {"doubts": ["The barrier counts from intermediate 2, in which a bond has already changed, and which lies 0.72 eV below the whole adsorbed gas."]}, "run_times": ["relaxations with the learned potential PET-MAD and D3(BJ) (144 atoms): 34 s on 8 vCPUs (AMD EPYC).", "r²SCAN+rVV10 relaxation in our DFT code, with the learned potential PET-MAD choosing the steps, 9 runs (144 to 152 atoms): 44 to 227 s each on 16 vCPUs (AMD EPYC, Intel Xeon, Intel Xeon 6975P-C).", "r²SCAN+rVV10 single point in our DFT code, with a search for lower electronic states, 21 runs (144 to 152 atoms): 110 to 503 s each on 16 vCPUs (AMD EPYC, Intel Xeon).", "search for the step's paths with the learned potential PET-MAD and D3(BJ) (152 atoms): 8,607 s on 16 vCPUs (AMD EPYC).", "r²SCAN+rVV10 relaxation of a molecule in our DFT code, with the learned potential PET-MAD choosing the steps (8 atoms): 18 s on 8 vCPUs (AMD EPYC).", "r²SCAN+rVV10 single point of a molecule in our DFT code, with a search for lower electronic states (8 atoms): 19 s on 8 vCPUs (AMD EPYC).", "r²SCAN+rVV10 search for saddles and their ends in our DFT code, with the learned potential PET-MAD choosing the steps, 2 runs (152 atoms): 1,561 to 2,764 s each on 16 vCPUs (AMD EPYC, Intel Xeon).", "rev-vdW-DF2 single point of a molecule in our DFT code, with a search for lower electronic states (8 atoms): 9 s on 8 vCPUs (AMD EPYC).", "RPBE single point of a molecule in our DFT code, with a search for lower electronic states (8 atoms): 6 s on 8 vCPUs (AMD EPYC).", "HSE06-D3(BJ) single point of a molecule in our DFT code, with a search for lower electronic states (8 atoms): 13 s on 8 vCPUs (AMD EPYC).", "rev-vdW-DF2 single point in our DFT code, with a search for lower electronic states (144 atoms): 54 s on 16 vCPUs (AMD EPYC).", "RPBE single point in our DFT code, with a search for lower electronic states (144 atoms): 43 s on 16 vCPUs (AMD EPYC).", "HSE06-D3(BJ) single point in our DFT code, with a search for lower electronic states (144 atoms): 22 s on one H200.", "rev-vdW-DF2 single points on 5 structures in our DFT code, with a search for lower electronic states, 2 runs (152 atoms): 310 to 509 s each on 16 vCPUs (AMD EPYC, Intel Xeon).", "RPBE single points on 5 structures in our DFT code, with a search for lower electronic states, 2 runs (152 atoms): 253 to 282 s each on 16 vCPUs (AMD EPYC).", "HSE06-D3(BJ) single points on 5 structures in our DFT code, with a search for lower electronic states (152 atoms): 104 s on one H200.", "r²SCAN+rVV10 force constants by finite differences in our DFT code, 11 runs (144 to 152 atoms): 504 to 2,792 s each on 16 vCPUs (AMD EPYC, Intel Xeon).", "r²SCAN+rVV10 force constants by finite differences in our DFT code (8 atoms): 83 s on 8 vCPUs (AMD EPYC).", "HSE06-D3(BJ) single points on 5 structures in our DFT code, with a search for lower electronic states (152 atoms): 111 s on one H100.", "search for the lowest product with the learned potential PET-MAD and D3(BJ) (152 atoms): 444 s on 16 vCPUs (AMD EPYC)."]}